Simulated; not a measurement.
{"formula": "SrCuF5", "space_group": "C2/c", "property": "altermagnetism and spin splitting", "method": {"name": "r²SCAN", "program": "dft", "known_error": "Its classing of a given order agreed with a second analysis for all 137 antiferromagnets in our tests, so it is as sure as the calculated order and structure."}, "notes": ["The remaining notes are on the crystal's structure and ground state.", "r²SCAN can choose the wrong magnetic order, or give one to a crystal that really has none."], "caution": "The crystal's structure or ground state is in some doubt; see the notes after the results.", "values": {"is_altermagnet": false, "largest_spin_moment_within_a_sphere_μB": 1.19, "best_other_order_less_best_altermagnet_meV_per_magnetic_atom": -48}, "structure": {"cell": {"a": 9.237, "b": 6.624, "c": 7.688, "beta": 114.76}, "sites": [["Sr", "4e", 0, 0.4523, 0.25], ["Cu", "4a", 0, 0, 0], ["F", "4e", 0, 0.0559, 0.25], ["F", "8f", 0.0195, 0.2809, -0.0226], ["F", "8f", 0.2183, 0.0291, 0.6127]], "relaxed_in": "r²SCAN", "starting_structure": "a calculated one from the Alexandria database"}, "ground_state": {"method": "r²SCAN", "program": "dft", "energy_above_hull_meV_per_atom": 12, "magnetic_order": "antiferromagnetic"}, "notes_on_the_results": {"notes": ["In the calculated order, spins are opposed in all of the Cu–Cu pairs at 3.84 Å. The real crystal's pattern can be another.", "It isn't an altermagnet, since a translation takes one spin's atoms to the other's, which makes the two spins' bands the same at every k-point. Of the orders that were searched, the best altermagnet lies 48 meV per Cu higher. That compares the best order of each sort on the structure and k-points of the search's rougher runs, and so leaves out what each gains by relaxing.", "The remaining notes are on the crystal's structure and ground state.", "The crystal's relaxation moved far from the starting structure.", "Against the structure on which the magnetic orders were first compared, the lowest one's relaxation strains the crystal by up to 19.6% and shifts atoms by up to 0.75 Å.", "Without a U, the gap in r²SCAN of a compound with moments on an open d shell can be several times too narrow."]}}